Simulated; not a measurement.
{"formula": "BeCl2", "space_group": "Ibam", "property": "point defect", "of": {"defect": "Li on Be's site"}, "method": {"name": "HSE06 supercell at one k-point, with the atoms held where r²SCAN+rVV10 left them after a search in PBEsol, and corrected for its size", "program": "VASP 6.6.1, with our DFT code for the band gap and the permittivities, and pydefect 0.10.1 for the correction", "known_error": "Only two deep acceptors' levels were checked, which were 0.06 and 0.13 eV deeper than measured; it binds localised holes less deeply than our study in r²SCAN, by up to 2 eV in the widest gaps."}, "notes": ["Charges from +1 to −1 were calculated, in a supercell of 48 atoms whose images lie 10.4 Å apart. There, at one mean-value k-point, away from Γ, VASP relaxed nine defect structures with PBEsol, and then, with r²SCAN+rVV10, the best at each charge that the defect held. A relaxation stops, often at its first step in the second functional, once it is predicted to gain under 4 meV more in the first or 8 meV in the second, and that gain is counted. One that runs out of steps may have up to 50 meV left. The size correction (after Kumagai and Oba) uses a static permittivity of 3.0 to 4.8 by axis.", "Only the nearest neighbours are listed, so longer bonds may be left out.", "The remaining notes are on the crystal's structure and ground state.", "A real form can lie above another if it is made at high pressure or temperature. DFT can also misrank two forms, as r²SCAN puts rutile above anatase, and hcp Co above bcc.", "The gap of a halide in r²SCAN+rVV10 is typically 25 to 35% too narrow, by our tests."], "caution": "Some of these results are doubtful; see the notes after them.", "structure": {"cell": {"a": 5.155, "b": 9.693, "c": 5.204}, "sites": [["Be", "4a", 0, 0, 0.25], ["Cl", "8j", 0.2129, 0.1135, 0]], "relaxed_in": "r²SCAN+rVV10", "starting_structure": "a measured one from the Crystallography Open Database"}, "values": {"host_band_gap_eV": 7.85, "stable_charges": [0, -1], "further_charges_may_be_stable": true, "transition_levels": [{"charges": "0/-1", "above_valence_band_eV": 1.61, "below_conduction_band_eV": 6.24}]}, "ground_state": {"method": "r²SCAN+rVV10", "program": "our DFT code", "energy_above_hull_meV_per_atom": 16, "magnetic_order": "none"}, "notes_on_the_results": {"notes": ["VASP then ran HSE06 on two of the defect's structures and on the perfect cell, with the atoms held. Those are the states that were stable in r²SCAN or might become so, and the hybrid hasn't tested any other charge. The valence-band top is the perfect cell's highest level, moved by r²SCAN's step from its k-point to the true top, and the gap of 7.9 eV is HSE06's by our DFT code.", "As the Fermi level rises through the gap, the defect's charge goes from 0 to −1. (0/−1) lies 1.61 eV above the valence-band top and 6.24 eV below the conduction-band bottom. No positive state was found to be stable in the gap (but no starting structure put a second hole into the first one's distortion).", "Counting from the valence-band top, the study from r²SCAN+rVV10's energies, in the same gap, has (0/−1) at 2.66 eV. That study's energy at a charge of 0 isn't plain r²SCAN's, whose self-interaction tends to spread a carrier. The trapped hole's energy is taken from its orbital, as calculated in the same structure without that carrier.", "At a charge of −1, it has 4 Cl at 2.28 Å and 2 Be at 2.62 Å, where Be had 4 Cl at 2.03 Å and 2 Be at 2.60 Å. At a charge of 0, with one unpaired electron and 94% of the atoms' spin on two Cl, it has 4 Cl at 2.27 to 2.69 Å, where Be had 4 Cl at 2.03 Å (of which 1 Cl is now 3.37 Å away), and lies 1.8 Å off the site.", "With self-interaction taken out, the study in r²SCAN traps a hole 2.66 eV from the valence-band top, at a charge of 0. Methods can differ by half an eV or more on such a carrier, even on one structure.", "HSE06 often makes so wide a gap too narrow, by a few tenths of an eV or, in the widest, by over 2 eV, so levels may lie further from one edge or both than is given, and one just inside the true gap may be missed.", "The remaining notes are on the crystal's structure and ground state.", "The crystal lies 16 meV per atom above another structure of this formula, a measured one (COD 1526854) in space group I4_1/acd."]}, "run_times": {"this_property": ["Our DFT code, r²SCAN single point, 2 runs (6 atoms): 5 s (75 k-points) and 6 s (300 k-points) on 4 vCPUs (AMD EPYC).", "Our DFT code, r²SCAN single point with band energies, 2 runs (6 atoms, 75 k-points): 5 s (bands at 11 k-points) and 6 s (bands at 96 k-points) on 4 vCPUs (AMD EPYC).", "Our DFT code, HSE06 single point with band energies (6 atoms, 48 k-points, bands at 2 k-points): 14 s on 16 vCPUs (Intel Xeon).", "Our DFT code, r²SCAN single point with band energies (6 atoms, 128 k-points, bands at 4 k-points): 6 s on 4 vCPUs (Intel Xeon).", "Our DFT code, r²SCAN DFPT Γ-point phonons, permittivity and Born charges with their ground state (6 atoms, 75 k-points, further k-points of its own for the field's response): 11 s on 4 vCPUs (AMD EPYC).", "pydefect, finite-size charge corrections, 14 runs: 2 to 4 s each on 4 vCPUs, summing to 34 s.", "Its runs, timed or not, include those on the perfect crystal, and the semilocal search for the defect's structures."]}}